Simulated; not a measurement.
{"formula": "Pr3Ag4Sn4", "space_group": "Immm", "property": "Mössbauer parameters", "of": {"nucleus": "119Sn"}, "method": {"name": "r²SCAN", "program": "our DFT code", "known_error": "In our tests its isomer shifts missed 27 measured ones by 0.12 mm/s on average, and its splittings were typically a quarter off, and too large for tin(II)."}, "notes": ["The parameters are for atoms at rest. Velocities are for the γ ray of 23.87 keV. The splitting has the sign of eQVzz, for the excited level's tabulated quadrupole moment Q of −132 mb (Stone, IAEA, INDC(NDS)-0833, 2021). A site's number counts its element's sites in the structure's order.", "The isomer shift is against CaSnO₃ or SnO₂, from the density at the nucleus by a straight line that is fitted to the measured shifts of 27 sites. How well it ranks similar crystals hasn't been tested. Any hyperfine field from the 4f moments of Pr is left out.", "Spin–orbit coupling is left out, which can move the gradients at and beside Sn. In our tests it moved some heavy elements' by next to nothing, and Bi's in Bi₂Se₃ by over half.", "The remaining notes are on the crystal's structure and ground state.", "Pr is calculated as trivalent, with its 4f electrons held in the core, so their moment and levels are left out. Its PAW file is pslibrary's, regenerated with an added f projector that was set by agreement with VASP.", "The ground state's values with spin–orbit coupling are our DFT code's without it, plus the changes that VASP finds in r²SCAN, since our DFT code can't add it with our PAW files that hold 4f electrons in the core."], "values": {"sites": {"Sn1": {"isomer_shift_mm_per_s": 1.82, "quadrupole_splitting_mm_per_s": -0.93, "Vzz_1e21_V_per_m2": 10.4, "asymmetry": 0.69, "Vzz_axis": "along b (towards a neighbouring Sn)"}, "Sn2": {"isomer_shift_mm_per_s": 1.74, "quadrupole_splitting_mm_per_s": -1.03, "Vzz_1e21_V_per_m2": 11.4, "asymmetry": 0.78, "Vzz_axis": "along b"}}, "mean_isomer_shift_mm_per_s": 1.78}, "structure": {"cell": {"a": 4.696, "b": 7.403, "c": 15.606}, "sites": [["Pr", "2a", 0, 0, 0], ["Pr", "4j", 0.5, 0, 0.3696], ["Ag", "8l", 0, 0.3067, 0.3304], ["Sn", "4h", 0, 0.1935, 0.5], ["Sn", "4i", 0, 0, 0.2156]], "relaxed_in": "r²SCAN", "starting_structure": "a calculated one from the Materials Project"}, "ground_state": {"method": "r²SCAN", "program": "our DFT code", "energy_above_hull_meV_per_atom": 0, "magnetic_order_without_4f_moments": "none"}, "notes_on_the_results": {"notes": ["By Löwdin's projections, Sn1's valence shell holds 1.40 s and 3.17 p electrons, of which the p orbital along the axis of Vzz holds 0.92 electrons, and the two across it 1.13 each on average; Sn2's valence shell holds 1.48 s and 3.38 p electrons, of which the p orbital along the axis of Vzz holds 1.06 electrons, and the two across it 1.16 each on average. These counts move charge from anions to cations, so they compare only between sites with like neighbours, and to about 0.03 electron. In our tests such counts followed large changes of a gradient, but not always those of about 10%. In a few test crystals an s electron was worth about +3.6 mm/s of shift, and a p electron −0.4."]}, "run_times": {"this_property": ["Our DFT code, r²SCAN single point with electric field gradients, 2 runs (11 atoms): 14 s (432 k-points) and 21 s (768 k-points) on 16 vCPUs (AMD EPYC).", "Our DFT code, r²SCAN single point (11 atoms, 432 k-points): 24 s on 16 vCPUs (AMD EPYC).", "Together these used 16 vCPU-minutes."]}}